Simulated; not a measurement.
{"material": "ZrO2 with Sr on 3.12% of the cation sites and compensating vacancies on 1.56% of the O sites, as a (001) film at 0% biaxial strain", "series": ["Fluorite oxides with 1 Sr on cation sites and 1 anion vacancy, in a cell of 32 formula units, as a (001) film at 0% strain: the host changes", "ZrO2 with 1 X on cation sites and 1 anion vacancy, in a cell of 32 formula units, as a (001) film at 0% strain: the element X changes", "ZrO2 with n Sr on cation sites and n anion vacancies, in a cell of 32 formula units, as a (001) film at 0% strain: the number n changes", "ZrO2 with 1 Sr on cation sites and 1 anion vacancy, in a cell of 32 formula units, as a (001) film: the strain changes"], "method": "Plane-wave PAW DFT in our DFT code, with static nuclei, in a neutral periodic cell of 32 formula units, Zr31SrO63. Structures were searched with the learned potential PET-MAD, which also proposed the steps, and relaxed on r²SCAN+rVV10's forces at the k-point (¼, ¼, ¼). Values in r²SCAN, PBEsol and LDA are each relaxed again in that functional, on its own lattice, and HSE06's are single points on the r²SCAN+rVV10 structures. Energies, gaps and charges are taken on four k-points that include Γ, after a search for lower electronic states, which also tries spin in the main method, and in the others if the gap is narrow. A gap is between the last filled and the first empty level there, a defect's included. The smooth cutoff is centred at 570 eV, or 510 eV in HSE06. The film is a bulk cell with no surfaces, whose plane is held at this strain from the same composition's stress-free polar phase (positive is tensile). It can stretch and shear out of that plane. The polar phase's long axis is a, its polar and spacer layers alternate along b, and its polar axis is c. Space groups are those of the pure oxides. The starting state was tested for a plateau by relaxing its atoms further, towards 0.001 eV/Å, and then its cell if they moved, and any fall of over 0.5 meV per formula unit was kept. The reversed states and any minimum on a route weren't tested so. The cations are in one fixed quasi-random arrangement. Coordinations are Hoppe's effective ones, with their weighted bond lengths. The dopants' and vacancies' sites aren't searched again in the reversed state, so it can differ in energy. Uniform reversal is a climbing elastic band on which the rows of anions along c are held in step, as is the ions' net shift along a and b. The atoms are otherwise free. A barrier is its top over the starting state. That top wasn't tested for a second unstable direction, so a lower way may lie beside it. The polarisation is half the charge that a reversal moves along c, by Berry phases. Those phases, and the images' and the reversed state's energies, are at (¼, ¼, ¼). The steepest slope is the field along c at which the band's own path would run downhill throughout. Nothing is relaxed in a field, so it only estimates the intrinsic coercive field. Real films switch by nuclei and moving walls, at lower fields. The free path holds no atoms, and its barrier depends on the cell's size. It was searched with PET-MAD, on which its way between the saddles rests. The other methods have only the saddle that is highest in the main one.", "known_errors": ["The checks against measurements give mean differences, for r²SCAN+rVV10 unless another method is named. Our marks were set beforehand. A value's is in brackets, and changes between compositions or stresses have to be within 50% of their size, with 80% going the right way.", "The polarisation by the tetragonal route, against spontaneous ones inferred from Y-doped HfO2 films: 12% off on 3 values (mark 20%). This met our marks.", "That polarisation, against √3 times the remanent one of (111) HfO2 films with Ce, Y or Zr: 2.1 times as large on 5 values (mark 20%); the changes are 46% off; 2 of 2 go the right way. This missed our marks. A remanent value counts only the part of a film that is polar and switches.", "The steepest slope of a uniform reversal's energy against its polarisation, on the route where it's least, against the coercive fields along c of (111) HfO2 films with Ce, Y or Zr: 7.7 times as large on 5 values (mark 50%). This missed our marks. Films switch by nuclei and moving walls.", "Barriers have no measured values. Other dopants weren't checked, nor the effects of vacancies or strain.", "VASP's r²SCAN+rVV10 differs by 4% on 22 barriers (of 74 meV per formula unit on average).", "In undoped crystals, on 24 barriers (of 106 meV per formula unit on average), the differences from the RPA are 5% for r²SCAN+rVV10, 7% for r²SCAN, 5% for PBEsol, 9% for LDA and 12% for HSE06.", "The free path is searched twice, the second time harder, and the lower sound one is kept. ", "Our DFT code warns that the Berry phases' mesh is coarse, but 2×2×4 k-points changed 15 polarisations by 0.3% at most.", "Another quasi-random arrangement of the dopants changed 48 uniform barriers by 11% on average, and 37 meV per formula unit at most."], "starting_state": {"r²SCAN+rVV10": {"a_b_c_A": [5.281, 5.066, 5.106], "volume_per_cation_site_A3": 34.15, "by_element": {"Sr": {"coordination": 6.3, "bond_A": 2.443, "bader_charge_e": 1.59}, "Zr": {"coordination": 6.6, "bond_A": 2.143, "bader_charge_e": 2.69}, "O": {"coordination": 3.3, "bond_A": 2.144, "bader_charge_e": -1.35}}, "mean_anion_shifts_from_fluorite_A": {"tetragonal_along_a": 0.351, "polar_along_c": 0.281, "antipolar_along_c": 0.276}, "mean_stress_in_the_plane_GPa": 0.0}, "gap_eV": {"r²SCAN+rVV10": 3.96, "HSE06": 5.07}}, "uniform_reversal": {"by the tetragonal structure": {"motion": "The threefold oxygens go back through their fluorite sites, and the same layers end polar.", "barrier_meV_per_formula_unit": {"r²SCAN+rVV10": 38.9, "PBEsol": 37.1, "LDA": 35.1, "HSE06": 35.5}, "polarisation_uC_per_cm2": {"r²SCAN+rVV10": 48.1, "r²SCAN": 46.3, "PBEsol": 48.9, "LDA": 50.5}, "steepest_slope_as_a_field_there_and_back_MV_per_cm": {"r²SCAN+rVV10": [8.4, 4.4], "PBEsol": [8.2, 4.7], "LDA": [4.3]}, "reversed_state's_energy_meV_per_formula_unit": {"r²SCAN+rVV10": 25.7, "r²SCAN": 23.8, "PBEsol": 22.6, "LDA": 23.5}, "no_field": "In r²SCAN the band takes another way, or is too irregular for one.", "r²SCAN+rVV10": {"tetragonal_minimum": "yes", "anions'_mean_travel_against_the_cations_A": 0.527, "effective_charge_of_an_anion_over_that_travel_e": -1.98, "images": {"charge_switched_uC_per_cm2": [0.0, 6.5, 13.2, 20.6, 29.4, 38.0, 48.0, 58.0, 66.5, 74.6, 82.8, 89.8, 96.3], "energy_meV_per_formula_unit": [0.0, 5.5, 17.1, 27.9, 32.3, 29.2, 25.4, 29.7, 36.2, 38.8, 35.7, 29.2, 25.7], "largest_force_left_eV_per_A": 0.04}}, "top": {"r²SCAN+rVV10": {"a_b_c_A": [5.281, 5.066, 5.118], "angles_deg": [90.7, 89.8, 90.0], "volume_per_cation_site_A3": 34.23, "by_element": {"Sr": {"coordination": 6.7, "bond_A": 2.412, "bader_charge_e": 1.59}, "Zr": {"coordination": 6.3, "bond_A": 2.134, "bader_charge_e": 2.69}, "O": {"coordination": 3.2, "bond_A": 2.139, "bader_charge_e": -1.35}}, "mean_anion_shifts_from_fluorite_A": {"tetragonal_along_a": 0.306, "polar_along_c": -0.122, "antipolar_along_c": -0.104}, "mean_stress_in_the_plane_GPa": -0.7}, "gap_eV": {"r²SCAN+rVV10": 4.21, "HSE06": 5.33}}}, "with the layers changing roles": {"motion": "The spacer layers turn polar as the polar ones turn into spacers. Halfway is the Pbcn structure, or the tetragonal one where the antipolar shift vanishes.", "barrier_meV_per_formula_unit": {"r²SCAN+rVV10": 46.5, "r²SCAN": 43.7, "PBEsol": 44.9, "LDA": 44.1, "HSE06": 42.9}, "polarisation_uC_per_cm2": {"r²SCAN+rVV10": 48.9, "r²SCAN": 46.8, "PBEsol": 49.5, "LDA": 51.4}, "steepest_slope_as_a_field_there_and_back_MV_per_cm": {"r²SCAN+rVV10": [8.8, 7.2], "r²SCAN": [8.6, 6.9], "PBEsol": [8.6, 7.0], "LDA": [8.2, 6.8]}, "reversed_state's_energy_meV_per_formula_unit": {"r²SCAN+rVV10": 21.4, "r²SCAN": 19.8, "PBEsol": 20.5, "LDA": 22.4}, "antipolar_shift_near_halfway_A": {"r²SCAN+rVV10": 0.01, "r²SCAN": 0.04, "PBEsol": 0.01, "LDA": 0.01}, "r²SCAN+rVV10": {"anions'_mean_travel_against_the_cations_A": 0.536, "effective_charge_of_an_anion_over_that_travel_e": -1.97, "images": {"charge_switched_uC_per_cm2": [0.0, 10.5, 21.2, 31.9, 40.1, 46.6, 49.6, 54.1, 58.7, 66.1, 73.0, 86.8, 97.8], "energy_meV_per_formula_unit": [0.0, 11.9, 30.3, 36.8, 34.5, 32.1, 32.0, 33.1, 36.8, 43.4, 46.3, 33.2, 21.4], "largest_force_left_eV_per_A": 0.03}}, "top": {"r²SCAN+rVV10": {"a_b_c_A": [5.281, 5.066, 5.12], "angles_deg": [90.4, 89.5, 90.0], "volume_per_cation_site_A3": 34.24, "by_element": {"Sr": {"coordination": 6.6, "bond_A": 2.423, "bader_charge_e": 1.59}, "Zr": {"coordination": 6.2, "bond_A": 2.132, "bader_charge_e": 2.69}, "O": {"coordination": 3.2, "bond_A": 2.136, "bader_charge_e": -1.35}}, "mean_anion_shifts_from_fluorite_A": {"tetragonal_along_a": 0.307, "polar_along_c": -0.112, "antipolar_along_c": 0.117}, "mean_stress_in_the_plane_GPa": -0.8}, "gap_eV": {"r²SCAN+rVV10": 4.17, "HSE06": 5.28}}}, "across the cation planes": {"motion": "The threefold oxygens go on through a plane of cations, by the Pbcm structure. That moves charge the opposite way to the other two routes.", "barrier_meV_per_formula_unit": {"r²SCAN+rVV10": 130.6, "r²SCAN": 142.5, "PBEsol": 135.1, "LDA": 132.7, "HSE06": 161.9}, "polarisation_uC_per_cm2": {"r²SCAN+rVV10": 64.5, "r²SCAN": 65.9, "PBEsol": 64.6, "LDA": 64.6}, "steepest_slope_as_a_field_there_and_back_MV_per_cm": {"r²SCAN+rVV10": [14.7, 14.7], "r²SCAN": [15.4, 15.4], "PBEsol": [15.3, 15.2], "LDA": [15.5, 15.5]}, "reversed_state's_energy_meV_per_formula_unit": {"r²SCAN+rVV10": -0.1, "r²SCAN": -0.1, "PBEsol": -0.1, "LDA": -0.1}, "r²SCAN+rVV10": {"anions'_mean_travel_against_the_cations_A": 0.693, "effective_charge_of_an_anion_over_that_travel_e": -2.01, "images": {"charge_switched_uC_per_cm2": [0.0, 7.9, 18.0, 31.1, 46.8, 64.4, 81.9, 98.0, 110.8, 121.0, 129.0], "energy_meV_per_formula_unit": [0.0, 7.4, 32.9, 73.6, 112.7, 130.3, 112.9, 73.2, 33.4, 7.5, -0.1], "largest_force_left_eV_per_A": 0.04}}, "top": {"r²SCAN+rVV10": {"a_b_c_A": [5.281, 5.066, 4.993], "volume_per_cation_site_A3": 33.4, "by_element": {"Sr": {"coordination": 6.1, "bond_A": 2.457, "bader_charge_e": 1.59}, "Zr": {"coordination": 6.1, "bond_A": 2.127, "bader_charge_e": 2.67}, "O": {"coordination": 3.0, "bond_A": 2.116, "bader_charge_e": -1.34}}, "mean_anion_shifts_from_fluorite_A": {"tetragonal_along_a": 0.356, "polar_along_c": 0.614, "antipolar_along_c": 0.614}, "mean_stress_in_the_plane_GPa": 0.5}, "gap_eV": {"r²SCAN+rVV10": 3.73, "HSE06": 4.81}}}}, "easiest_uniform_route": {"r²SCAN+rVV10": "by the tetragonal structure", "PBEsol": "by the tetragonal structure", "LDA": "by the tetragonal structure", "HSE06": "by the tetragonal structure"}, "lowest_free_path_found": {"search": "PET-MAD relaxed 14 paths, towards 3 reversed states. The one that was kept, by its r²SCAN+rVV10 top, began as the route across the cation planes, taken by single rows of oxygen. It has 8 high summits in PET-MAD, of which r²SCAN+rVV10 refined 1.", "barrier_meV_per_formula_unit": {"r²SCAN+rVV10": 32.0, "r²SCAN": 32.1, "PBEsol": 28.6, "LDA": 31.7, "HSE06": 34.6}, "PET-MAD": {"deepest_well_on_the_way_under_both_polar_states_meV_per_formula_unit": 13}, "r²SCAN+rVV10": {"barrier_eV_per_cell": 1.02, "barrier_over_the_lowest_uniform_one": 0.82, "rows_of_oxygen_at_the_top": {"under a fifth of the way": 4, "on their way": 4, "over four fifths of the way": 0}}, "top": {"r²SCAN+rVV10": {"a_b_c_A": [5.281, 5.066, 5.123], "angles_deg": [87.5, 90.0, 90.0], "volume_per_cation_site_A3": 34.23, "by_element": {"Sr": {"coordination": 6.2, "bond_A": 2.446, "bader_charge_e": 1.59}, "Zr": {"coordination": 6.6, "bond_A": 2.141, "bader_charge_e": 2.68}, "O": {"coordination": 3.3, "bond_A": 2.141, "bader_charge_e": -1.34}}, "mean_anion_shifts_from_fluorite_A": {"tetragonal_along_a": 0.338, "polar_along_c": 0.415, "antipolar_along_c": 0.418}, "mean_stress_in_the_plane_GPa": 0.7}, "gap_eV": {"r²SCAN+rVV10": 4.07, "HSE06": 5.17}}}, "changes": {"from": "ZrO2 with Sr on 3.12% of the cation sites and compensating vacancies on 1.56% of the O sites, stress-free", "the barrier to uniform reversal by the tetragonal structure, in meV per formula unit": {"r²SCAN+rVV10": 1.1, "PBEsol": 1.2, "LDA": 1.8, "HSE06": 0.6, "methods_agree_on_the_sign": "too close to tell among these, but there is no value in r²SCAN"}, "the barrier to uniform reversal with the layers changing roles, in meV per formula unit": {"r²SCAN+rVV10": 2.4, "r²SCAN": 1.6, "PBEsol": 2.4, "LDA": 3.1, "HSE06": 1.2, "methods_agree_on_the_sign": "too close to tell"}, "the barrier to uniform reversal across the cation planes, in meV per formula unit": {"r²SCAN+rVV10": 2.6, "r²SCAN": 2.9, "PBEsol": 2.4, "LDA": 2.5, "HSE06": 2.7, "methods_agree_on_the_sign": "yes"}, "the barrier on the lowest free path found, in meV per formula unit": {"methods_agree_on_the_sign": "yes among these, but there is no value in r²SCAN, PBEsol and LDA", "note": "In the other case the free path's top may not be its true saddle. The two paths lead to different reversed states, by different routes, which the methods can rank differently."}, "the polarisation that reverses by the tetragonal structure, in μC/cm²": {"r²SCAN+rVV10": 0.1, "r²SCAN": 0.1, "PBEsol": 0.1, "LDA": 0.2, "methods_agree_on_the_sign": "too close to tell"}, "the polarisation that reverses across the cation planes, in μC/cm²": {"r²SCAN+rVV10": 0.0, "r²SCAN": 0.0, "PBEsol": 0.0, "LDA": 0.0, "methods_agree_on_the_sign": "too close to tell"}}, "r²SCAN+rVV10_structure_at_the_top_by_the_tetragonal_structure": {"cell_A": [[10.563, 0.0, 0.0], [0.0, 10.132, 0.0], [0.036, -0.12, 10.235]], "fractional_positions": {"Sr": "0.9923 0.9965 0.0181", "Zr": "0.9963 0.0053 0.5291; 0.0062 0.2381 0.2718; 0.0105 0.2484 0.7759; 0.9939 0.5061 0.0281; 0.9942 0.4941 0.5153; 0.0059 0.7489 0.2801; 0.0234 0.7322 0.7612; 0.2532 0.0015 0.2717; 0.2619 0.0119 0.7806; 0.2389 0.2473 0.0263; 0.2417 0.2488 0.5256; 0.2557 0.5055 0.2790; 0.2666 0.5095 0.7827; 0.2373 0.7457 0.0315; 0.2475 0.7551 0.5248; 0.4921 0.0065 0.0290; 0.4900 0.0067 0.5270; 0.5032 0.2453 0.2760; 0.5112 0.2544 0.7770; 0.4903 0.5092 0.0320; 0.4916 0.5051 0.5249; 0.5088 0.7453 0.2835; 0.5184 0.7487 0.7789; 0.7526 0.0055 0.2764; 0.7444 0.0162 0.7651; 0.7383 0.2428 0.0271; 0.7429 0.2533 0.5199; 0.7573 0.5024 0.2754; 0.7657 0.5105 0.7780; 0.7383 0.7429 0.0373; 0.7534 0.7540 0.5285", "O": "0.1466 0.1223 0.1537; 0.1012 0.1166 0.3980; 0.1487 0.1124 0.6426; 0.1192 0.1296 0.8869; 0.0765 0.3541 0.1215; 0.1579 0.3650 0.3791; 0.0827 0.3547 0.6222; 0.1714 0.3677 0.8767; 0.1428 0.6062 0.1476; 0.1047 0.6199 0.4005; 0.1549 0.6192 0.6519; 0.1140 0.6180 0.9007; 0.1030 0.8497 0.1454; 0.1618 0.8657 0.3835; 0.0921 0.8569 0.6226; 0.1560 0.8641 0.8751; 0.3918 0.1382 0.1485; 0.3512 0.1326 0.3981; 0.3964 0.1414 0.6492; 0.3609 0.1419 0.9008; 0.3317 0.3975 0.1240; 0.4099 0.3901 0.3773; 0.3327 0.3977 0.6250; 0.4229 0.4026 0.8739; 0.3907 0.6416 0.1506; 0.3554 0.6340 0.3984; 0.4069 0.6425 0.6480; 0.3633 0.6448 0.8995; 0.3377 0.8980 0.1188; 0.4096 0.8878 0.3810; 0.3399 0.8970 0.6274; 0.4240 0.8996 0.8704; 0.6377 0.1108 0.1468; 0.6005 0.1176 0.3961; 0.6425 0.1291 0.6433; 0.6033 0.1209 0.8964; 0.5797 0.3556 0.1232; 0.6597 0.3606 0.3739; 0.5855 0.3692 0.6269; 0.6745 0.3608 0.8711; 0.6383 0.6127 0.1557; 0.6065 0.6186 0.4046; 0.6579 0.6309 0.6557; 0.6125 0.6196 0.9049; 0.5837 0.8577 0.1324; 0.6601 0.8636 0.3881; 0.5986 0.8792 0.6410; 0.6872 0.8699 0.8898; 0.8746 0.1467 0.1594; 0.8524 0.1240 0.4063; 0.8952 0.1330 0.6491; 0.8513 0.1358 0.8902; 0.8266 0.4028 0.1105; 0.9067 0.3826 0.3713; 0.8333 0.3937 0.6216; 0.9245 0.4070 0.8647; 0.8938 0.6323 0.1537; 0.8526 0.6267 0.4028; 0.9068 0.6250 0.6450; 0.8671 0.6614 0.8971; 0.8356 0.8781 0.1439; 0.9063 0.8780 0.3972; 0.8536 0.8792 0.6609"}}, "notes_on_the_results": {"doubts": ["In r²SCAN the band by the tetragonal structure settled on another way than in r²SCAN+rVV10, so its top (41.9 meV per formula unit) isn't counted as this route's barrier."]}, "run_times": ["tighter r²SCAN+rVV10 relaxations of the phases in our DFT code, 6 runs (95 atoms): 55 to 166 s each on 8 vCPUs (AMD EPYC, Intel Xeon).", "one route's r²SCAN+rVV10 relaxations and elastic bands in our DFT code, with starts and steps from PET-MAD, 3 runs (95 atoms): 697 to 1,408 s each on 8 vCPUs (Intel Xeon).", "a search for paths with PET-MAD, and its r²SCAN+rVV10 saddles in our DFT code, 2 runs (95 atoms): 584 to 1,934 s each on 16 vCPUs (AMD EPYC, Intel Xeon).", "r²SCAN+rVV10 single points in our DFT code, with a search for lower electronic states and Bader charges (95 atoms): 3,857 s on 8 vCPUs (Intel Xeon).", "the phases, bands and saddle relaxed again in r²SCAN, in our DFT code, with steps from PET-MAD (95 atoms): 4,624 s on 8 vCPUs (Intel Xeon).", "tighter r²SCAN relaxations of the phases in our DFT code (95 atoms): 222 s on 8 vCPUs (AMD EPYC).", "r²SCAN single points in our DFT code, with a search for lower electronic states (95 atoms): 1,861 s on 8 vCPUs (Intel Xeon).", "the phases, bands and saddle relaxed again in PBEsol, in our DFT code, with steps from PET-MAD (95 atoms): 2,783 s on 8 vCPUs (Intel Xeon).", "tighter PBEsol relaxations of the phases in our DFT code (95 atoms): 780 s on 8 vCPUs (Intel Xeon).", "PBEsol single points in our DFT code, with a search for lower electronic states (95 atoms): 509 s on 8 vCPUs (Intel Xeon).", "the phases, bands and saddle relaxed again in LDA, in our DFT code, with steps from PET-MAD (95 atoms): 2,575 s on 8 vCPUs (Intel Xeon).", "tighter LDA relaxations of the phases in our DFT code (95 atoms): 251 s on 8 vCPUs (Intel Xeon).", "LDA single points in our DFT code, with a search for lower electronic states (95 atoms): 203 s on 8 vCPUs (AMD EPYC).", "HSE06 single points in our DFT code, with a search for lower electronic states (95 atoms): 1,716 s on 16 vCPUs (AMD EPYC).", "r²SCAN+rVV10 single points in our DFT code, with a search for lower electronic states and Berry phases (95 atoms): 2,606 s on 8 vCPUs (Intel Xeon).", "r²SCAN single points in our DFT code, with a search for lower electronic states and Berry phases (95 atoms): 2,335 s on 8 vCPUs (Intel Xeon).", "PBEsol single points in our DFT code, with a search for lower electronic states and Berry phases (95 atoms): 958 s on 8 vCPUs (Intel Xeon).", "LDA single points in our DFT code, with a search for lower electronic states and Berry phases (95 atoms): 584 s on 8 vCPUs (Intel Xeon)."]}